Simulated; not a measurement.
{"material": "amorphous Fe₅₉Zr₁₇Si₁₅Ta₉", "nominal_atomic_percent": {"Fe": 59.0, "Si": 15.0, "Ta": 9.0, "Zr": 17.0}, "how_its_cells_were_made": "The learned potential PET-OMat-S 1.0 cooled 4 melts of about 100 atoms (starting temperature 2000 to 2300 K) at 22 to 26 K/ps, with its pressure corrected to DFT's, to 45% of their starting temperature, and then to 300 K in a few ps. VASP, in r²SCAN at one k-point, with collinear spin from a ferromagnetic start, then relaxed each glass's atoms and volume at 0 K. So fast a quench leaves more disorder than a real glass has, and the composition may really crystallise or unmix.", "cell": "Number 4 of 4. One cell's values scatter about the glass's.", "atoms_in_the_cell": {"Fe": 60, "Si": 15, "Ta": 10, "Zr": 17}, "structure": {"method": "A learned potential's quench, relaxed in r²SCAN by VASP.", "cubic_cell_side_angstrom": 11.33, "positions_angstrom": {"Fe": [[8.3, 5.67, 3.37], [0.19, 3.89, 11.29], [3.0, 3.57, 3.85], [10.5, 7.19, 4.22], [2.72, 7.37, 6.8], [8.54, 11.02, 10.0], [7.36, 1.67, 3.64], [8.01, 1.77, 1.18], [4.41, 3.55, 5.97], [3.24, 2.06, 1.85], [3.55, 6.13, 0.62], [5.65, 1.95, 1.32], [5.21, 4.98, 4.16], [10.04, 5.85, 10.45], [7.88, 10.77, 4.37], [8.47, 8.14, 3.0], [3.17, 2.67, 8.0], [6.81, 8.87, 0.95], [2.98, 5.51, 5.37], [9.81, 4.15, 6.95], [8.73, 7.16, 0.87], [3.86, 8.15, 2.31], [1.22, 2.15, 9.31], [5.08, 2.43, 3.82], [6.69, 6.89, 4.78], [5.18, 0.0, 3.97], [9.69, 3.73, 9.56], [7.0, 11.0, 2.29], [1.29, 6.05, 11.05], [2.37, 9.4, 8.13], [6.79, 3.8, 2.51], [4.39, 7.57, 4.65], [1.15, 5.17, 3.87], [8.07, 2.71, 7.71], [5.87, 9.47, 5.6], [2.01, 4.41, 1.62], [7.57, 2.38, 10.19], [4.72, 11.03, 7.59], [6.96, 6.73, 10.7], [8.22, 8.58, 5.28], [11.15, 8.52, 2.24], [4.77, 8.51, 7.4], [3.62, 1.34, 5.73], [7.25, 10.1, 7.35], [2.07, 9.53, 2.82], [10.91, 10.08, 10.43], [9.11, 3.24, 2.82], [8.84, 6.22, 5.95], [1.52, 7.0, 2.01], [7.25, 7.58, 7.48], [3.09, 4.99, 7.74], [9.92, 8.27, 6.85], [2.51, 0.48, 7.82], [2.57, 0.61, 3.54], [8.9, 0.63, 7.98], [3.75, 9.89, 9.77], [5.27, 5.72, 9.41], [5.93, 4.11, 11.13], [1.61, 1.98, 0.28], [1.84, 7.62, 4.34]], "Si": [[9.56, 0.8, 2.74], [9.2, 10.46, 6.27], [10.24, 4.46, 4.63], [1.1, 0.72, 5.43], [1.71, 11.27, 10.15], [6.68, 0.14, 0.02], [4.69, 8.07, 0.02], [3.32, 5.96, 3.08], [9.9, 6.18, 8.11], [4.49, 4.07, 1.83], [0.79, 8.62, 6.32], [6.1, 8.99, 3.3], [6.62, 0.78, 8.67], [10.63, 2.26, 7.96], [10.9, 7.78, 0.05]], "Ta": [[5.22, 6.01, 6.8], [7.65, 5.12, 8.66], [0.51, 7.68, 8.85], [0.73, 4.69, 8.81], [3.22, 7.03, 9.31], [0.44, 6.04, 6.28], [5.55, 3.28, 8.27], [8.32, 4.45, 0.47], [0.87, 11.25, 1.46], [6.39, 1.12, 6.01]], "Zr": [[0.03, 10.85, 7.83], [10.66, 5.55, 1.96], [8.99, 8.39, 9.48], [2.03, 8.83, 0.1], [6.17, 9.38, 9.63], [9.69, 1.7, 5.4], [4.34, 10.66, 1.37], [4.28, 1.14, 10.14], [0.49, 2.48, 2.99], [3.01, 9.97, 5.48], [6.07, 6.42, 1.94], [3.22, 3.97, 10.49], [10.93, 10.11, 4.23], [10.3, 1.52, 10.95], [7.35, 3.97, 5.42], [9.19, 10.02, 1.06], [1.31, 3.23, 6.12]]}}, "density": {"method": "The volume that VASP's r²SCAN gave after the learned potential's quench.", "known_error": "Against 31 measured amorphous metals it was 3% high on average, and its root-mean-square error in a change was 9%.", "g_per_cm3": 8.14}}